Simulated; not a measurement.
{"property": "core-level binding energies and their shifts (XPS)", "surface": "Ru(0001), with a quarter layer of O in hcp hollows (2×2)", "species": "N (nitrogen atom), adsorbed whole. It is bonded to 3 Ru of the surface, in a hollow with an atom of the next layer beneath it.", "structure_from": "r²SCAN+rVV10 in our DFT code relaxed it, after a search with a learned potential. It's the lowest structure found in which the adsorbate stays whole, and its reactions, which may lead lower, weren't searched for. In that functional it lies at -5.31 eV from the clean slab and the free adsorbate.", "series": ["Core levels after adsorption of single atoms on Ru(0001), with a quarter layer of O in hcp hollows (2×2), changing the element", "Core levels after adsorption of NHx on Ru(0001), with a quarter layer of O in hcp hollows (2×2), changing the number of H", "Core levels after adsorption of N on metals with adsorbed O, changing the metal, with its usual cover of O", "Core levels after adsorption of N on the metals, nitrides and oxides that meet in selective deposition, changing the surface", "Core levels after adsorption of N on Ru(0001), changing how the surface is ended"], "slab": "The slab was cut from the bulk crystal, with 4 atomic layers. The lowest 2 are held at the bulk's places. Here its cell has 64 Ru, 4 O and N in all, on 1.01 nm², which makes 0.99 of the added species per nm².", "definition": "A binding energy is the energy that takes one electron out of that atom's core shell, with the other electrons relaxed and the nuclei held, as in the main line of an X-ray photoelectron spectrum (XPS). It counts from the Fermi level. For a shift from a gas, the clean face's work function is added. A shift is this line less the other, so that a positive one is a higher binding energy. Its initial-state part is the change in the depth of the shell's Kohn–Sham level without a hole, and its final-state part is the rest, which is negative where the hole is better screened. Satellites, multiplets and vibrations are left out.", "method": "Plane-wave PAW DFT in VASP 6.6.1, in r²SCAN, RPBE and PBEsol, all on that one structure, with a cutoff of 450 eV, real-space projectors, Gaussian smearing of 0.15 eV, a shifted 3×3 mesh, and the Coulomb kernel cut off across the vacuum. The PAW files are Ru, O and N_GW. Each energy is the difference of two self-consistent total energies, with and without the hole (ΔSCF). The hole is spherical and has no spin, and the rest of the core is frozen. The runs have no spin. The electron goes to the Fermi level. Our own classical correction, for a charge and its mirror image with the calculated dipole, takes out the repulsion of the hole's periodic images. Charges are Bader's, from critic2, and count the hole's own. They're only a rough guide to a shift, since a hole makes its atom's basin swell, and the border between two atoms of one element moves easily. So a species' gain of Bader electrons overstates what the hole draws from the slab, most of all where its atom is bonded to the surface. A bond here is a distance within about 0.4 Å of the sum of two covalent radii.", "scale": "The calculation gives only differences, so each functional is made to match one measured line of each element, which no shift depends on: N 1s at 405.52 eV in NH3 gas (as given by Jana and Herbert, 2023); Ru 3d5/2 at 280 eV from the Fermi level in ruthenium (as given by the X-Ray Data Booklet).", "known_errors": "Our lab check was on faces of metals, clean and with atoms or small molecules. r²SCAN missed 19 measured shifts of the substrate's own top atoms by 0.07 eV on average, or 20% of their mean size (RPBE by 0.06 eV and PBEsol by 0.06 eV), and by 0.1 at most, and had the right sign in 15 of the 15 of 0.2 eV or more. It missed 34 binding energies by 0.20 eV on average, or 0.05% (RPBE by 0.26 eV and PBEsol by 0.27 eV), and by 0.7 at most. In a change of those from one species or surface to another it missed by 0.29 eV, or 23% of the changes' mean size. That met our own marks. On the molecules by which we chose the PAW files, r²SCAN's shifts differed on average from those of all-electron PySCF, whose whole core relaxes, by 0.04 eV for N (1%; 8 molecules; 0.02 eV in the final-state part alone) and 0.34 eV for Ru (5%; 3 molecules; 0.07 eV in the final-state part alone). In tests on Al, Cu or Ru, a line moved by 0.02 eV on average and 0.07 at most with the holes twice as far apart, at the same coverage (6 holes, in PBEsol); by 0.01 eV on average and 0.02 at most with a finer k-mesh (6 holes, in PBEsol); by 0.04 eV on average and 0.14 at most with a cutoff of 600 eV and exact projectors (6 holes, in r²SCAN). At the top of a tall species the holes' distance moved one by 0.11 eV. No thicker slab of a metal was tested. No shift of a surface species from a free molecule was checked against measurements, and such a one also has the error of the face's vacuum level. The lines are for this coverage, and include the field of the species in the other cells. In three PBEsol tests outside metals, a quarter of the coverage moved a line by 0.14 to 0.37 eV, or 14 to 27% of the species' change to the vacuum level. A line also depends on its structure: bonds 0.02 Å shorter moved one molecule's Hf 4f by 0.22 eV.", "substrate": {"about": "Its own lines are of a hole in a supercell of 96 atoms of the bulk crystal, at the slab's calculated lattice. The scales' crystals have lattices of their own, so even a pure metal's line can differ a little from the one that sets its scale.", "binding_energy_eV": {"Ru 3d5/2": {"r²SCAN": 279.99, "RPBE": 280.0, "PBEsol": 279.99}}, "clean_face's_work_function_eV": {"r²SCAN": 5.21, "RPBE": 5.02, "PBEsol": 5.3}, "work_function_with_the_species_in_r²SCAN_eV": 5.41}, "lines": [{"line": "N 1s", "atom": "N1", "which_is": "N, bonded to 3 Ru of the surface", "atoms_like_it_with_itself": 1, "bond_lengths_ang": {"surface Ru": [1.87, 1.94, 1.94]}, "height_over_the_clean_face's_outermost_heavy_atom_ang": 0.0, "binding_energy_eV": {"r²SCAN": 396.86, "RPBE": 396.97, "PBEsol": 397.18}, "shifts": [{"from": "free NH3's N bonded to 3 H", "eV": {"r²SCAN": -3.45, "RPBE": -3.53, "PBEsol": -3.03}, "initial-state_part_in_r²SCAN_eV": 2.45, "final-state_part_in_r²SCAN_eV": -5.9}], "in_r²SCAN": {"bader_charge_without_and_with_the_hole_e": [-0.76, -0.84], "species'_gain_of_bader_electrons_with_the_hole": 1.08, "correction_for_the_hole's_images_already_included_eV": 0.0}}, {"line": "Ru 3d5/2", "atom": "Ru2", "which_is": "surface Ru bonded to O and 9 Ru, and to N of the species", "atoms_like_it_with_itself": 2, "bond_lengths_ang": {"O": [2.04], "Ru": "2.61 to 2.85", "species N": [1.94]}, "height_over_the_clean_face's_outermost_heavy_atom_ang": -1.1, "binding_energy_eV": {"r²SCAN": 280.28, "RPBE": 280.26, "PBEsol": 280.25}, "shifts": [{"from": "the substrate's own line", "eV": {"r²SCAN": 0.28, "RPBE": 0.26, "PBEsol": 0.26}, "initial-state_part_in_r²SCAN_eV": 0.35, "final-state_part_in_r²SCAN_eV": -0.07}], "in_r²SCAN": {"bader_charge_without_and_with_the_hole_e": [0.44, 0.1], "correction_for_the_hole's_images_already_included_eV": 0.0}}, {"line": "Ru 3d5/2", "atom": "Ru3", "which_is": "surface Ru bonded to 9 Ru, and to N of the species", "atoms_like_it_with_itself": 1, "bond_lengths_ang": {"Ru": "2.60 to 2.78", "species N": [1.87]}, "height_over_the_clean_face's_outermost_heavy_atom_ang": -1.2, "binding_energy_eV": {"r²SCAN": 279.92, "RPBE": 279.91, "PBEsol": 279.91}, "shifts": [{"from": "the substrate's own line", "eV": {"r²SCAN": -0.08, "RPBE": -0.09, "PBEsol": -0.08}, "initial-state_part_in_r²SCAN_eV": -0.05, "final-state_part_in_r²SCAN_eV": -0.03}], "in_r²SCAN": {"bader_charge_without_and_with_the_hole_e": [0.27, -0.06], "correction_for_the_hole's_images_already_included_eV": 0.0}}], "agreement_of_the_functionals": {"shifts_whose_sign_they_agree_on": 2, "shifts_whose_sign_they_disagree_on": 0, "other_shifts_within_0.1_eV_of_zero_in_one_or_more": 1, "their_mean_span": "0.17 eV, or 14% of the shifts' mean size"}, "clean_face's_top_atoms'_binding_energies_in_r²SCAN_eV": ["Ru bonded to O and 9 Ru, 1.1 Å deep: 280.10", "Ru bonded to 9 Ru, 1.2 Å deep: 279.49", "Ru bonded to 12 Ru, 3.2 Å deep: 280.20"], "structure": {"about": "In Å, with z along the outward normal. The atoms with lines are numbered, and the rest of the species and the slab's nearest atoms follow.", "cell_ang": [[10.788, 0.0, 0.0], [-5.394, 9.343, 0.0], [0.0, 0.0, 18.0]], "atoms": ["N1 0.00 0.00 0.00", "Ru2 -0.11 1.63 -1.04", "Ru3 1.31 -0.75 -1.11", "Ru -1.47 -0.72 -1.04", "O 1.39 2.46 0.07", "Ru 1.28 -2.32 -3.18", "Ru 2.64 0.05 -3.18", "Ru -1.41 2.35 -3.19", "Ru -2.72 1.57 -1.11", "Ru -1.41 3.92 -1.19", "Ru 2.55 -3.11 -1.09", "Ru 3.97 -0.65 -1.09", "Ru -0.10 0.06 -3.23", "Ru 1.27 2.38 -3.23", "Ru 0.00 -3.16 -1.10", "Ru 2.73 1.58 -1.10", "Ru 1.28 4.03 -1.10", "O -1.44 -2.43 0.07", "O 3.98 -2.30 0.04"]}, "run_times": ["the ground state of a slab in VASP, in PBEsol and then RPBE and then r²SCAN (69 atoms): 1,438 s on 16 vCPUs (AMD EPYC).", "a core hole of a slab in VASP, in PBEsol and then RPBE and then r²SCAN, 3 runs (69 atoms): 853 to 1,863 s each on 16 vCPUs (AMD EPYC)."]}